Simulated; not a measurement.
{"formula": "SrCuHg2F8", "space_group": "P-1", "property": "effective masses", "method": {"name": "r²SCAN without spin–orbit coupling or phonons, as the bare bands' conductivity masses, averaged over each edge's carriers at 300 K", "program": "The DFT code and BoltzTraP2 26.3.1", "known_error": "We have no test on magnets or on bands as narrow as its holes', whose masses depend strongly on the functional, and whose real carriers often hop as small polarons."}, "notes": ["A carrier's mass is the harmonic mean over directions.", "The distance to the next band is the least at one k-point, among the states within 0.1 eV of the edge.", "A density-of-states mass is that of one band with both spins which would hold as many carriers.", "Spin–orbit coupling on its heavy atoms can change the masses markedly.", "The moments are held in their order, which a real crystal may have lost at 300 K. Another order, even of nearly the same energy, can halve or double a heavy mass.", "Values are capped at 50 mₑ. A heavier mass is only rough, and the interpolation's noise can make it far too light.", "Coordinates of k are in the reciprocal axes of the conventional cell.", "The remaining notes are on the crystal's structure and ground state.", "r²SCAN can choose the wrong magnetic order, or give one to a crystal that really has none."], "caution": "Some of these results are doubtful; see the notes after them.", "values": {"electron_mass_mₑ": 0.69, "electron_masses_by_direction_mₑ": {"at 22° from [1−10]": 0.49, "at 8° from [111]": 0.76, "at 5° from [11−1]": 0.99}, "electron_density_of_states_mass_mₑ": 0.42, "effective_density_of_conduction_states_at_300_K_per_cm3": 6.9e+18, "conduction_bottom_at": "Γ", "distance_to_the_next_conduction_band_of_its_spin_eV": 0.46, "distance_to_the_conduction_bottom_of_the_other_spin_eV": 0.12, "hole_mass_mₑ": 18, "hole_masses_by_direction_mₑ": {"along a": 6.7, "at 7° from b": "over 50", "at 6° from the normal to the ab plane": "over 50"}, "hole_density_of_states_mass_mₑ": 11, "effective_density_of_valence_states_at_300_K_per_cm3": 9.4e+20, "valence_top_at": "zone-boundary point k = (0, 0, 0.5)", "distance_to_the_next_valence_band_of_its_spin_eV": 0.27, "distance_to_the_valence_top_of_the_other_spin_eV": 0.12}, "structure": {"cell": {"a": 4.005, "b": 5.517, "c": 7.842, "alpha": 85.04, "beta": 88.68, "gamma": 86.21}, "sites": [["Sr", "1a", 0, 0, 0], ["Cu", "1b", 0, 0, 0.5], ["Hg", "2i", 0.4775, 0.4747, 0.2614], ["F", "2i", 0.0457, 0.331, 0.7625], ["F", "2i", 0.0723, 0.162, 0.2845], ["F", "2i", 0.3847, 0.7695, 0.4825], ["F", "2i", 0.5037, 0.7448, 0.9803]], "relaxed_in": "r²SCAN", "starting_structure": "a calculated one from the Alexandria database"}, "ground_state": {"method": "r²SCAN", "program": "dft", "energy_above_hull_meV_per_atom": 40, "magnetic_order": "ferromagnetic", "kind_of_order_is_decided_in_this_method": false}, "notes_on_the_results": {"notes": ["The valence band comes within 0.02 eV of its top at Γ too.", "Holes, whose edge lies at the zone-boundary point k = (0, 0, 0.5): 6.69 mₑ along a, 93 at 7° from b and 480 at 6° from the normal to the ab plane, with a harmonic mean of 18.5. Their band comes within 0.02 eV of that edge at Γ, where the gap counts as direct. Their density-of-states mass, that of one band with both spins which would hold as many carriers as all their valleys do, is 11.2 mₑ. At the edge's own wavevector, the next band of its spin lies 0.34 eV lower. Among the states within 0.1 eV of the edge, that vertical distance falls to about 0.27 eV. The other spin's edge lies about 0.12 eV lower.", "HSE06 puts the valence top at zone-boundary point k = (0.5, 0, 0.5), so the holes' masses may differ from these.", "The gap of these bands, 1.87 eV, is well under HSE06's, 3.89, but HSE06 can overstate the gaps of such compounds, so either may be the nearer.", "The remaining notes are on the crystal's structure and ground state.", "The magnetic order is undecided, since the lowest states are too close to rank with confidence.", "The gap depends on the order: in r²SCAN and on the same k-points, another state, with opposed spins and no net moment, has a gap that is 0.07 eV wider.", "Without a U, the gap in r²SCAN of a compound with moments on an open d shell can be several times too narrow."]}, "run_times": {"this_property": ["r²SCAN single point with band energies, 5 runs (12 atoms, 240 k-points, spin-polarised): from 25 s (bands at 320 k-points) to 50 s (bands at 292 k-points) on 16 vCPUs (Intel Xeon), summing to 2.9 min.", "BoltzTraP2, band interpolation and Boltzmann transport (12 atoms, 6 bands, 683 irreducible k-points): 13 s on 4 vCPUs (AMD EPYC).", "Together these used 46 vCPU-minutes."]}}